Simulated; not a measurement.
{"formula": "ZrTi6Pb4", "space_group": "R-3m", "property": "Bader charges", "method": {"name": "r²SCAN, with Bader's analysis of the density", "program": "our DFT code", "known_error": "In our tests on over 100 crystals, our DFT code's and VASP's mean charges of an element differed by 0.01 e in the median, and by about 0.3 e at most, in perchlorates, where our DFT code's match a calculation with all the electrons."}, "notes": ["Sites are numbered by element in the order of the structure's list, and are given only where an element's atoms differ by 0.05 e or more.", "A Bader charge is not an oxidation state: in a salt it's usually smaller, and in an alloy it also counts how the atoms share the space.", "Our own script averages the atoms' charges, and gives any maximum of the density on a bond between two like atoms of a non-metal or metalloid to those atoms.", "Electrons between the atoms, as in an electride, count as an atom's unless the density has a maximum there.", "The values leave out spin–orbit coupling.", "The remaining notes are on the crystal's structure and ground state.", "r²SCAN can give a metal moments that are too large, or that the real one lacks, and can choose the wrong order."], "caution": "The crystal's structure or ground state is in some doubt; see the notes after the results.", "structure": {"cell": {"a": 5.822, "c": 22.87}, "sites": [["Zr", "3a", 0, 0, 0], ["Ti", "18h", 0.159, 0.841, 0.439], ["Pb", "6c", 0, 0, 0.1263], ["Pb", "6c", 0, 0, 0.3315]], "relaxed_in": "r²SCAN", "starting_structure": "a calculated one from the Open Quantum Materials Database"}, "values": {"mean_charges_e": {"Zr": 1.32, "Ti": 0.81, "Pb": -1.54}, "charges_of_unlike_sites_e": {"Pb1": -1.76, "Pb2": -1.31}, "mean_basin_volumes_Å3": {"Zr": 18.3, "Ti": 14.0, "Pb": 30.4}}, "ground_state": {"method": "r²SCAN", "program": "our DFT code", "energy_above_hull_meV_per_atom": 0, "magnetic_order": "antiferromagnetic"}, "notes_on_the_results": {"notes": ["The remaining notes are on the crystal's structure and ground state.", "In its magnetic order, a distortion strains the crystal by up to 0.5% and shifts atoms by up to 0.03 Å, which is averaged out in the structure that is given."]}, "run_times": {"this_property": ["Our DFT code, r²SCAN single point with Bader charges (22 atoms, 250 k-points, spin-polarised): 5.5 min on 16 vCPUs (Intel Xeon)."]}}